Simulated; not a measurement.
{"formula": "K2PdBr2Cl2", "space_group": "Pmm2", "property": "band gap", "method": {"name": "HSE06, without phonons or spin–orbit coupling, but for the values that name the coupling", "program": "dft", "known_error": "We have no test on such crystals, and in our tests on nine compounds of Pd, Pt or Ir without moments, none an oxide, fluoride or chloride, HSE06 missed the measured gap by 0.3 eV on average, either way."}, "notes": ["If this gap lies between the filled and the empty d levels of Pd, excitations within that shell can absorb light far below it.", "Coordinates of k are in the reciprocal axes of the conventional cell."], "structure": {"cell": {"a": 4.103, "b": 7.192, "c": 7.176}, "sites": [["K", "1a", 0, 0, 0], ["K", "1b", 0, 0.5, 0.4576], ["Pd", "1c", 0.5, 0, 0.4808], ["Br", "2h", 0.5, 0.2397, 0.7205], ["Cl", "2h", 0.5, 0.2297, 0.2505]], "relaxed_in": "r²SCAN+rVV10", "starting_structure": "a calculated one from the Open Quantum Materials Database"}, "values": {"band_gap_eV": 2.64, "gap_type": "indirect", "valence_top_at": "zone-boundary point k = (0, 0, 0.5)", "conduction_bottom_at": "zone-boundary point k = (0, 0.5, 0.5)", "least_direct_gap_eV": 2.7, "least_direct_gap_at": "zone-boundary point k = (0, 0.5, 0.5)", "band_gap_with_spin_orbit_eV": 2.58}, "ground_state": {"method": "r²SCAN+rVV10", "program": "dft", "energy_above_hull_meV_per_atom": 1, "band_gap_eV": 1.45, "magnetic_order": "none"}, "notes_on_the_results": {"notes": ["The gap with spin–orbit coupling is HSE06's, less the 0.06 eV that the coupling takes from the gap in r²SCAN on this structure."]}, "run_times": {"this_property": ["HSE06 single point with band energies (7 atoms, 64 k-points, bands at 1 k-point): 17 s on 16 vCPUs (Intel Xeon).", "r²SCAN single point, 2 runs (7 atoms): 13 s (54 k-points) and 18 s (180 k-points) on 4 vCPUs (Intel Xeon).", "r²SCAN single point with band energies, 2 runs (7 atoms, 54 k-points): 11 s (bands at 8 k-points) and 30 s (bands at 69 k-points) on 4 vCPUs (Intel Xeon).", "r²SCAN+SOC single point with band energies (7 atoms, 54 k-points, with a search for the band edges over many further k-points): 27 s on 16 vCPUs (Intel Xeon).", "Together these used 17 vCPU-minutes.", "Of these, the runs added for a study of the band edges with spin–orbit coupling (methods run: r²SCAN, r²SCAN+SOC) used 12 vCPU-minutes.", "A calculation may also rest on runs that weren't added for it."]}}